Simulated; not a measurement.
{"formula": "Cs3AuCl", "space_group": "P2_1/m", "property": "relaxed structure and formation energy", "method": {"name": "r²SCAN+rVV10", "program": "dft"}, "notes": ["A learned potential took the relaxation's first steps, and DFT finished it. No distortion of lower symmetry was looked for, except any that an order of spins or orbitals brings, so the crystal may be unstable against one.", "In our tests the cohesive energies of 22 transition metals missed by 0.4 eV per atom on average, and a compound carries its elements' errors in proportion.", "A label such as Cs1 counts that element's sites, in the structure's order.", "The formation energy is relative to bcc Cs, fcc Au and Cl₂ molecules.", "Our list of phases has no other structure of this formula, so none was compared."], "caution": "Some of these results are doubtful; see the notes after them.", "values": {"formation_energy_eV_per_atom": -0.997, "energy_above_hull_meV_per_atom": 75, "cohesive_energy_eV_per_atom": 2.49, "band_gap_eV": 0.0, "states_at_fermi_level_per_eV_per_atom": 0.12, "unenhanced_sommerfeld_coefficient_mJ_per_K2_per_mol_of_atoms": 0.28, "density_g_per_cm3": 3.87, "volume_Å3_per_atom": 54.13, "magnetic_order": "antiferromagnetic", "kind_of_order_is_decided_in_this_method": true, "net_moment_μB_per_formula_unit": 0.0, "dimensions_of_bonding": 3, "is_polar": false, "nearest_neighbours_Å": {"Cs–Cl": 3.45, "Cs–Au": 3.54}, "neighbours": {"Cs1": "3 Cl (2 at 3.45 and 1 at 3.47 Å) and 1 Au at 3.57 Å", "Cs2": "3 Au (2 at 3.54 and 1 at 3.55 Å)", "Cs3": "3 Cl (1 at 3.49 and 2 at 3.51 Å) and 2 Au at 3.56 Å", "Au": "6 Cs at 3.54 to 3.57 Å [octahedron, angles 83 to 97°]", "Cl": "6 Cs at 3.45 to 3.51 Å [ClCs₆ octahedron]"}, "lowest_mixture_of_other_formulas": [{"formula": "Cs5Au3", "space_group": "P4/ncc", "share_of_atoms": 0.533, "formation_energy_eV_per_atom": -0.253, "structure_is_from": "Alexandria"}, {"formula": "CsCl", "space_group": "Pm-3m", "share_of_atoms": 0.4, "formation_energy_eV_per_atom": -2.341, "structure_is_from": "the Materials Project"}, {"formula": "Cs", "share_of_atoms": 0.067}], "energy_above_that_mixture_meV_per_atom": 75}, "structure": {"cell": {"a": 8.593, "b": 4.863, "c": 13.285, "beta": 102.83}, "sites": [["Cs", "2e", 0.0207, 0.25, 0.3432], ["Cs", "2e", 0.2629, 0.25, 0.9929], ["Cs", "2e", 0.4674, 0.25, 0.6545], ["Au", "2e", 0.6343, 0.25, 0.1751], ["Cl", "2e", 0.7557, 0.25, 0.5061]], "relaxed_in": "r²SCAN+rVV10", "before_relaxation": {"source": "a calculated one from the Alexandria database", "space_group": "P2_1/m", "cell": {"a": 8.82, "b": 5.094, "c": 13.395, "beta": 102.16}, "sites": [["Cs", "2e", 0.0198, 0.25, 0.3425], ["Cs", "2e", 0.2641, 0.25, 0.9933], ["Cs", "2e", 0.4565, 0.25, 0.6508], ["Au", "2e", 0.6346, 0.25, 0.1767], ["Cl", "2e", 0.7623, 0.25, 0.5161]]}}, "notes_on_the_results": {"notes": ["The hull is built from a list of measured and predicted phases of these elements, in the same method. Most of those were relaxed by a learned potential and then loosely by DFT, which in a few left the potential's cell as it was. Unlike the crystal, the competing phases and elements weren't searched for opposed orders of spins that no one atom holds, which could lower some of them.", "The states at the Fermi level are averaged over about 0.1 eV. Its bands overlap so little that this average may be what gives it most of them, so they and the Sommerfeld coefficient are only rough.", "Each spin is spread over several atoms or lies between them. The spin density's absolute value adds up to 0.53 μB per formula unit, and the moments within atomic spheres, without their signs, to 0.02. The state that counts as parallel spins has a net moment of 0.58 μB per formula unit. DFT often gives a metal weak moments that the real one lacks, so this one's may not be real.", "In its magnetic order, a distortion strains the crystal by up to 0.7% and shifts atoms by up to 0.07 Å, which is averaged out in the structure that is given.", "Any gap is under 0.05 eV, as the valence and conduction bands touch or nearly do.", "Its bands and formation energy have no values with spin–orbit coupling, since the run with it ended with other moments than the run without, which may or may not be the coupling's doing.", "Its bands, in r²SCAN+rVV10, touch or overlap only slightly, and that functional can close a real gap.", "The calculation leaves out spin–orbit coupling, which would change its few states at the Fermi level.", "Another opposed order of its spins, which wasn't relaxed, may lie as low, and would have somewhat different moments and bands."], "on_the_method": {"known_error": "On compounds with a large volume per atom in our tests, it missed measured formation enthalpies by 0.06 eV per atom and volumes by 1.7% on average. Its competing phases and elements may have used any of our builds. Put on one zero, their energies agreed within 0.13 meV per atom in nine of ten, but about one magnetic run in fifty ended in another state."}}, "run_times": {"relaxation_and_ground_state": ["The learned potential PET-MAD, first guess at the structure, which DFT may not use (10 atoms): 15 s on 4 vCPUs (Intel Xeon).", "r²SCAN+rVV10 single point, 2 runs (10 atoms, spin-polarised): 16 s (18 k-points) and 22 s (60 k-points, light settings) on 16 vCPUs.", "r²SCAN+rVV10 single point, 6 runs (10 atoms, light settings): from 27 s to 54 s (both of those: 60 k-points, spin-polarised) on 4 vCPUs (Intel Xeon), summing to 3.8 min.", "r²SCAN+rVV10 single point, 2 runs (20 atoms, spin-polarised, light settings): 4 s (30 k-points) and 4 s (36 k-points) on one H100 GPU.", "r²SCAN+rVV10 relaxation, 2 runs (10 atoms): 2.4 min (168 k-points, 5 steps) and 4.2 min (80 k-points, spin-polarised, 7 steps) on 4 vCPUs (Intel Xeon).", "r²SCAN+rVV10 relaxation, 2 runs (10 atoms, 168 k-points, 2 steps): 17 s and 19 s (spin-polarised) on 16 vCPUs.", "r²SCAN+rVV10 relaxation (10 atoms, 80 k-points, 6 steps): 4 s on one H100 GPU.", "r²SCAN+rVV10 single point, 23 runs (spin-polarised, light settings): from 12 s (10 atoms, 30 k-points) to 5.8 min (20 atoms, 18 k-points) on 4 vCPUs (Intel Xeon), summing to 46 min.", "r²SCAN+rVV10 single point, 6 runs (20 atoms, 90 k-points, spin-polarised): 37 s to 2.7 min each on 16 vCPUs (Intel Xeon), summing to 11 min.", "r²SCAN+rVV10 relaxation (20 atoms, 90 k-points, spin-polarised, 6 steps): 3.7 min on 16 vCPUs (Intel Xeon).", "r²SCAN+rVV10 single point with band energies, 3 runs (20 atoms, 90 k-points, spin-polarised): from 91 s (bands at 8 k-points) to 7.0 min (bands at 144 k-points) on 16 vCPUs (Intel Xeon), summing to 11 min.", "r²SCAN+rVV10 single point with density of states, 2 runs (20 atoms, 18 k-points, 144-point k-mesh for the density of states, spin-polarised): 2.8 to 8.1 min each on 16 vCPUs (Intel Xeon).", "r²SCAN+rVV10+SOC single point with density of states (20 atoms, 18 k-points, 144-point k-mesh for the density of states): 19 min on 16 vCPUs (Intel Xeon).", "r²SCAN+rVV10+SOC single point with band energies (20 atoms, 18 k-points, bands at 15 k-points): 26 min on 16 vCPUs (Intel Xeon).", "Together these used 26 vCPU-hours and 12 s of an H100."]}}